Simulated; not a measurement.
{"formula": "CuPdO3", "space_group": "Cmc2_1", "property": "relaxed structure and formation energy", "method": {"name": "r²SCAN", "program": "dft", "known_error": "On oxides and halides in our tests, it missed measured formation enthalpies by 0.07 eV per atom and volumes by 1% on average. Its competing phases and elements may have used any of our builds. Put on one zero, their energies agreed within 0.13 meV per atom in nine of ten, but about one magnetic run in fifty ended in another state."}, "notes": ["A learned potential took the relaxation's first steps, and DFT finished it. No distortion of lower symmetry was looked for, except any that an order of spins or orbitals brings, so the crystal may be unstable against one.", "The hull is built from a list of measured and predicted phases of these elements, in the same method. Most of those were relaxed by a learned potential and then loosely by DFT, which in a few left the potential's cell as it was.", "In our tests the cohesive energies of 22 transition metals missed by 0.4 eV per atom on average, and a compound carries its elements' errors in proportion.", "The states at the Fermi level are averaged over about 0.1 eV.", "A label such as O1 counts that element's sites, in the structure's order.", "The formation energy is relative to fcc Cu, fcc Pd (ferromagnetic in r²SCAN, unlike the real metal; the moments lower that metal by about 10 meV per Pd atom) and O₂ molecules.", "r²SCAN binds monovalent Cu in oxides too weakly against divalent Cu and the metal, by about 0.1 eV for each Cu atom in our test against measurement. So it makes Cu₂O unstable against CuO and Cu, though the real one is stable.", "Without a U, r²SCAN can turn an insulating oxide or halide with moments into a metal.", "r²SCAN can give a metal moments that are too large, or that the real one lacks, and can choose the wrong order."], "structure": {"cell": {"a": 3.057, "b": 13.995, "c": 4.87}, "sites": [["Cu", "4a", 0, 0.0243, 0], ["Pd", "4a", 0, 0.3272, 0.0126], ["O", "4a", 0, 0.1094, 0.3109], ["O", "4a", 0, 0.2158, 0.75], ["O", "4a", 0, 0.447, 0.2405]], "relaxed_in": "r²SCAN", "before_relaxation": {"source": "a calculated one from the Alexandria database", "space_group": "Cmc2_1", "cell": {"a": 3.1, "b": 14.229, "c": 4.916}, "sites": [["Cu", "4a", 0, 0.0268, 0], ["Pd", "4a", 0, 0.3268, 0.018], ["O", "4a", 0, 0.1099, 0.3157], ["O", "4a", 0, 0.2135, 0.7632], ["O", "4a", 0, 0.4481, 0.2435]]}}, "values": {"formation_energy_eV_per_atom": -0.511, "energy_above_hull_meV_per_atom": 80, "cohesive_energy_eV_per_atom": 3.81, "band_gap_eV": 0.0, "states_at_fermi_level_per_eV_per_atom": 0.36, "unenhanced_sommerfeld_coefficient_mJ_per_K2_per_mol_of_atoms": 0.84, "density_g_per_cm3": 6.95, "volume_Å3_per_atom": 10.42, "magnetic_order": "ferromagnetic", "kind_of_order_is_decided_in_this_method": true, "net_moment_μB_per_formula_unit": 1.0, "dimensions_of_bonding": 3, "is_polar": true, "nearest_neighbours_Å": {"Cu–O": 1.93, "Pd–O": 2.01}, "neighbours": {"Cu": "6 O at 1.93 to 2.21 Å and 2 Cu at 2.53 Å [CuO₆ octahedron, uneven bonds, angles 78 to 112°]", "Pd": "6 O (3 at 2.01 and 3 at 2.02 Å) [PdO₆ octahedron, angles 81 to 99°]", "O1": "2 Cu at 1.93 and 2.09 Å and 2 Pd at 2.02 Å", "O2": "3 Pd (2 at 2.01 and 1 at 2.02 Å)", "O3": "1 Pd at 2.01 Å and 4 Cu (2 at 2.02 and 2 at 2.21 Å)"}, "shortest_distances_of_other_pairs_Å": {"Pd–Pd": 3.06, "Cu–Pd": 3.15}, "lowest_mixture_of_other_formulas": [{"formula": "CuPd3O6", "space_group": "Cmmm", "share_of_atoms": 0.667, "formation_energy_eV_per_atom": -0.573, "structure_is_from": "OQMD"}, {"formula": "Cu3O4", "space_group": "P2_1/c", "share_of_atoms": 0.311, "formation_energy_eV_per_atom": -0.668, "structure_is_by_analogy": true}, {"formula": "O2", "space_group": "C2/m", "share_of_atoms": 0.022, "formation_energy_eV_per_atom": -0.028, "structure_is_from": "the Materials Project"}], "energy_above_that_mixture_meV_per_atom": 80}, "notes_on_the_results": {"notes": ["Through its 6 O, Cu shares faces with 2 Cu, edges with 2 Cu and 2 Pd, and corners with 4 Cu (Cu–O–Cu 139°) and 4 Pd. Through its 6 O, Pd shares edges with 2 Cu and 2 Pd, and corners with 4 Cu and 4 Pd (Pd–O–Pd 127°).", "Another structure of this formula, one from Alexandria in space group Cmmm, lies 80 meV per atom below the crystal. That structure has a formation energy of −0.591 eV per atom and 10.6 Å³ per atom, and is listed with 10 atoms in its primitive cell. On its own mesh of k-points, that structure's gap is zero in r²SCAN (a full calculation may find another magnetic order, and a gap that differs by about 1 eV)."]}, "run_times": {"relaxation_and_ground_state": ["The learned potential PET-MAD, first guess at the structure, which DFT may not use (10 atoms): 15 s on 4 vCPUs (AMD EPYC).", "r²SCAN single point, 5 runs (10 atoms): from 19 s (288 k-points, light settings) to 40 s (336 k-points, spin-polarised, light settings) on 4 vCPUs (Intel Xeon), summing to 2.5 min.", "r²SCAN single point, 12 runs (spin-polarised): from 12 s (10 atoms, 288 k-points, light settings) to 2.0 min (40 atoms, 84 k-points, light settings) on 16 vCPUs, summing to 6.9 min.", "r²SCAN relaxation (10 atoms, 360 k-points, spin-polarised, 7 steps): 27 s on 16 vCPUs (Intel Xeon).", "r²SCAN single point with band energies, 2 runs (10 atoms, 800 k-points, spin-polarised): 12 s (bands at 4 k-points) and 35 s (bands at 358 k-points) on 16 vCPUs.", "Together these used 2.3 vCPU-hours."]}}